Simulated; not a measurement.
{"formula": "Tc3Se4I", "space_group": "P2_1/c", "property": "point defect", "of": {"defect": "Se vacancy", "site": ["Se", "4e", 0.2996, 0.6029, 0.2634]}, "method": {"name": "DD-RSH-CAM supercell at one k-point, with the atoms held where r²SCAN+rVV10 left them after a search in PBEsol, and corrected for its size", "program": "VASP 6.6.1, with our DFT code for the band gap and the permittivities, and pydefect 0.10.1 for the correction", "known_error": "Seven anion vacancies' levels were 0.2 eV from measured ones on average."}, "notes": ["Charges from +2 to −2 were calculated, in a supercell of 64 atoms whose images lie 11.3 Å apart. There, at one mean-value k-point, away from Γ, VASP relaxed twelve defect structures with PBEsol, and then, with r²SCAN+rVV10, the best at each charge that the defect held. A relaxation stops, often at its first step in the second functional, once it is predicted to gain under 4 meV more in the first or 8 meV in the second, and that gain is counted. One that runs out of steps may have up to 50 meV left. The size correction (after Kumagai and Oba) uses a static permittivity of 8.2 to 11.9 by axis. Of three sites it is on the one that is lowest at a charge of 0, by 0.02 and 0.49 eV in PBEsol. Its other charges were started only there, and on another site its levels may differ. Of the four sites that Se has, only three were calculated.", "The remaining notes are on the crystal's structure and ground state.", "With spin–orbit coupling a gap in r²SCAN+rVV10 is usually too narrow, so it needn't be nearer the real one than the gap without."], "caution": "Some of these results are doubtful; see the notes after them.", "structure": {"cell": {"a": 6.585, "b": 12.039, "c": 11.313, "beta": 115.6}, "sites": [["Tc", "4e", 0.0355, 0.1422, 0.4492], ["Tc", "4e", 0.0412, 0.0564, 0.6606], ["Tc", "4e", 0.3027, 0.5227, 0.0614], ["Se", "4e", 0.2215, 0.7102, 0.9584], ["Se", "4e", 0.2679, 0.0662, 0.3412], ["Se", "4e", 0.2996, 0.6029, 0.2634], ["Se", "4e", 0.3679, 0.1637, 0.6675], ["I", "4e", 0.112, 0.1335, 0.9084]], "relaxed_in": "r²SCAN+rVV10", "starting_structure": "a calculated one from the Materials Project"}, "values": {"host_band_gap_eV": 1.56, "stable_charges": null, "transition_levels": [{"charges": "+1/0", "above_valence_band_eV": null, "below_conduction_band_eV": null}]}, "ground_state": {"method": "r²SCAN+rVV10", "program": "our DFT code", "energy_above_hull_meV_per_atom": 0, "magnetic_order": "none"}, "notes_on_the_results": {"notes": ["VASP then ran DD-RSH-CAM on three of the defect's structures and on the perfect cell, with the atoms held. Those are the states that were stable in r²SCAN or might become so, and the hybrid hasn't tested any other charge. The valence-band top is the perfect cell's highest level, moved by r²SCAN's step from its k-point to the true top, and the gap of 1.6 eV is DD-RSH-CAM's by our DFT code. These values leave out spin–orbit coupling, which narrows the ground state's gap by 0.17 eV. DD-RSH-CAM's share of exact exchange falls from 100% at short range to 10% at long range, which is the inverse of the crystal's electronic permittivity, and is half way between at 0.4 Å. Where a band edge is made of d levels whose shell isn't full, DD-RSH-CAM's gap can be far too wide: by 1 to 3 eV in the monoxides from MnO to NiO (Liu et al., 2020, J. Phys.: Condens. Matter 32, 015502). In our tests it is 0.7 eV too wide in TiO₂, whose shell is empty, and in LiCoO₂, whose cobalt has no moment, it is 6.5 eV where HSE06 gives 4.2.", "As the Fermi level rises through the gap, the defect's charge seems to go from +1 to 0. (+1/0) isn't settled, and came out 0.52 eV above the valence-band top and 1.04 eV below the conduction-band bottom. No negative state was found to be stable in the gap.", "Counting from the valence-band top, the study from r²SCAN+rVV10's energies, in HSE06's gap of 1.4 eV, has (+1/0) at 0.29 eV. That puts (+1/0) 1.16 eV below HSE06's conduction-band bottom.", "At a charge of 0, its 3 nearest Tc (at first 2.50 Å away) move by under 0.05 Å on average. At a charge of +1, with one unpaired electron and 59% of the atoms' spin on eight Tc, its 3 nearest Tc (at first 2.50 Å away) move about 0.05 Å outwards.", "At a charge of +1, DD-RSH-CAM leaves a force of 0.9 eV/Å, net of any in the perfect cell, on an atom, so that state might gain up to some tenths of an eV by relaxing.", "At a charge of +1 the host's own atoms have taken moments in the hybrid, which the runs without spin lack. That can make it far too stable, so these levels and energies can't be trusted.", "The remaining notes are on the crystal's structure and ground state.", "The ground state's band edges weren't searched for again with spin–orbit coupling, so its gap with that may be too wide.", "At its size, the gap in r²SCAN+rVV10 is typically 20 to 40% too narrow, by our tests, and can be under half the real one."]}, "run_times": {"this_property": ["Our DFT code, r²SCAN DFPT permittivity and Born charges with their ground state (32 atoms, 36 k-points, further k-points of its own for the field's response): 6.7 min on 16 vCPUs (Intel Xeon).", "Our DFT code, RPA@r²SCAN dielectric matrix at one q-point with its ground state (32 atoms, 2 k-points, 3,374 empty bands, 100 eV screening cutoff): 9.5 min on 16 vCPUs (Intel Xeon).", "Our DFT code, DD-RSH-CAM single point (32 atoms, 12 k-points): 7.4 min on 32 vCPUs (Intel Xeon).", "Our DFT code, DD-RSH-CAM's screened stand-in single point with band energies (32 atoms, 12 k-points, bands at 1 k-point): 11 min on 32 vCPUs (Intel Xeon).", "Our DFT code, r²SCAN single point (32 atoms, 12 k-points): 40 s on 4 vCPUs (Intel Xeon).", "Our DFT code, r²SCAN single point (32 atoms, 63 k-points): 25 s on 16 vCPUs (AMD EPYC).", "Our DFT code, r²SCAN single point with band energies, 3 runs (32 atoms): from 15 s (12 k-points, bands at 11 k-points) to 35 s (12 k-points, bands at 48 k-points) on 16 vCPUs, summing to 71 s.", "Our DFT code, HSE06 single point with band energies (32 atoms, 12 k-points, bands at 1 k-point): 7.4 min on 32 vCPUs (Intel Xeon).", "Our DFT code, r²SCAN DFPT Γ-point phonons, permittivity and Born charges with their ground state (32 atoms, 36 k-points, further k-points of its own for the field's response): 15 min on 16 vCPUs (Intel Xeon).", "pydefect, finite-size charge corrections, 12 runs: 2 to 3 s each on 4 vCPUs, summing to 25 s.", "Its runs, timed or not, include those on the perfect crystal, and the semilocal search for the defect's structures."]}}